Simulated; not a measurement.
{"formula": "VCr2Ga", "space_group": "P4_2/mmc", "property": "relaxed structure and formation energy", "method": {"name": "r²SCAN", "program": "dft", "known_error": "On magnetic metals in our tests, it missed measured formation enthalpies by 0.08 eV per atom and volumes by 2% on average. Its competing phases and elements may have used any of our builds. Put on one zero, their energies agreed within 0.13 meV per atom in nine of ten, but about one magnetic run in fifty ended in another state."}, "notes": ["A learned potential took the relaxation's first steps, and DFT finished it. No distortion of lower symmetry was looked for, except any that an order of spins or orbitals brings, so the crystal may be unstable against one.", "The hull is built from a list of measured and predicted phases of these elements, in the same method. Most of those were relaxed by a learned potential and then loosely by DFT, which in a few left the potential's cell as it was.", "In our tests the cohesive energies of 22 transition metals missed by 0.4 eV per atom on average, and a compound carries its elements' errors in proportion.", "The states at the Fermi level are averaged over about 0.1 eV.", "The formation energy is relative to bcc V, antiferromagnetic bcc Cr and α-Ga.", "r²SCAN puts the magnetic metals Cr, Fe and Co too low in energy beside many of their compounds, so one that has been made can seem unstable, most of all where that element is among its competing phases. In our tests, the formation energies of CoSb, Co₂P, Zr₂Co, HfCo₂, FeGe, FeSi and Cr₃Si lay about 0.1 to 0.2 eV per atom above measured ones, but those of Pt's alloys with Cr or Fe (CrPt₃, FePt, FePt₃ and Fe₃Pt) lay about as far below.", "r²SCAN can give a metal moments that are too large, or that the real one lacks, and can choose the wrong order.", "r²SCAN's large moments on Cr made several metals' volumes over 5% too large in our tests."], "caution": "Some of these results are doubtful; see the notes after them.", "values": {"formation_energy_eV_per_atom": -0.09, "energy_above_hull_meV_per_atom": 61, "cohesive_energy_eV_per_atom": 3.71, "band_gap_eV": 0.0, "states_at_fermi_level_per_eV_per_atom": 0.43, "unenhanced_sommerfeld_coefficient_mJ_per_K2_per_mol_of_atoms": 1.02, "density_g_per_cm3": 6.62, "volume_Å3_per_atom": 14.09, "magnetic_order": "antiferromagnetic", "kind_of_order_is_decided_in_this_method": true, "net_moment_μB_per_formula_unit": 0.0, "dimensions_of_bonding": 3, "is_polar": false, "nearest_neighbours_Å": {"V–V": 2.39, "Cr–Cr": 2.43, "Cr–Ga": 2.68}, "neighbours": {"V": "2 V at 2.39 Å (180° apart), 4 Ga at 2.71 Å and 8 Cr at 2.97 Å", "Cr": "6 Cr (2 at 2.43 and 4 at 2.94 Å), 4 Ga (2 at 2.68 and 2 at 2.71 Å) and 4 V at 2.97 Å", "Ga": "8 Cr (4 at 2.68 and 4 at 2.71 Å) and 4 V at 2.71 Å [icosahedron]"}, "lowest_mixture_of_other_formulas": [{"formula": "VGa", "space_group": "P4/mmm", "share_of_atoms": 0.5, "formation_energy_eV_per_atom": -0.301, "structure_is_by_analogy": true}, {"formula": "Cr", "share_of_atoms": 0.5}], "energy_above_that_mixture_meV_per_atom": 61}, "structure": {"cell": {"a": 4.857, "c": 4.779}, "sites": [["V", "2e", 0, 0, 0.25], ["Cr", "4k", 0.2502, 0.5, 0.5], ["Ga", "2c", 0, 0.5, 0]], "relaxed_in": "r²SCAN", "before_relaxation": {"source": "a calculated one from the Open Quantum Materials Database", "space_group": "P4_2/mmc", "cell": {"a": 4.645, "c": 4.611}, "sites": [["V", "2e", 0, 0, 0.25], ["Cr", "4k", 0.2482, 0.5, 0.5], ["Ga", "2c", 0, 0.5, 0]]}}, "notes_on_the_results": {"notes": ["Another structure of this formula, one built by analogy with a form of Mn₂VGa, in space group Fm-3m, lies 44 meV per atom below the crystal. That structure has a formation energy of −0.134 eV per atom and 13.6 Å³ per atom, and is listed with 4 atoms in its primitive cell. On its own mesh of k-points, that structure's gap is zero in r²SCAN.", "In its magnetic order, a distortion strains the crystal by up to 0.9% and shifts atoms by up to 0.05 Å, which is averaged out in the structure that is given.", "The search for the ground state also went on from the structure and moments of another calculation of this crystal, which had ended lower than its usual starts, and whose times aren't counted here."]}, "run_times": {"relaxation_and_ground_state": ["The learned potential PET-OMat, first guess at the structure, which DFT may not use (8 atoms): 8 s on 4 vCPUs (AMD EPYC).", "r²SCAN single point, 42 runs: from 10 s (8 atoms, 5×5×5 k-mesh, spin-polarised) to 4.0 min (8 atoms, 800 k-points, spin-polarised) on 4 vCPUs, summing to 35 min.", "r²SCAN single point, 6 runs (spin-polarised): from 17 s (16 atoms, 216 k-points, light settings) to 39 s (16 atoms, 486 k-points) on 16 vCPUs (AMD EPYC), summing to 2.9 min.", "r²SCAN relaxation, 7 runs: from 15 s (8 atoms, 320 k-points, 6 steps) to 2.6 min (8 atoms, 360 k-points, spin-polarised, 8 steps) on 4 vCPUs, summing to 8.0 min.", "r²SCAN relaxation, 4 runs (spin-polarised): from 22 s (8 atoms, 320 k-points, 7 steps) to 50 s (16 atoms, 192 k-points, 9 steps) on 16 vCPUs (AMD EPYC), summing to 2.6 min.", "r²SCAN single point (8 atoms, 5×5×5 k-mesh, spin-polarised): 89 s on 4 vCPUs (AMD EPYC).", "r²SCAN single point with band energies (8 atoms, 768 k-points, bands at 497 k-points, spin-polarised): 3.7 min on 4 vCPUs (Intel Xeon).", "Together these used 4.7 vCPU-hours."]}}